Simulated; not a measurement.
{"formula": "Ba2Mg12Sn7", "space_group": "P-3", "property": "effective masses", "method": {"name": "r²SCAN without spin–orbit coupling or phonons, as the bare bands' conductivity masses, averaged over each edge's carriers at 300 K", "program": "The DFT code and BoltzTraP2 26.3.1", "known_error": "In our tests on two lead chalcogenides, of whose gaps spin–orbit coupling takes much, masses without it were about four times the measured ones or more."}, "notes": ["A carrier's mass is the harmonic mean over directions.", "The distance to the next band is the least at one k-point, among the states within 0.1 eV of the edge.", "The remaining notes are on the crystal's structure and ground state.", "With spin–orbit coupling a gap in r²SCAN is usually too narrow, so it needn't be nearer the real one than the gap without."], "caution": "Some of these results are doubtful; see the notes after them.", "values": {"electron_mass_mₑ": 0.51, "electron_masses_by_direction_mₑ": {"in the ab plane": 0.61, "along c": 0.38}, "electron_density_of_states_mass_mₑ": 1.4, "effective_density_of_conduction_states_at_300_K_per_cm3": 4.1e+19, "conduction_bottom_at": "L", "distance_to_the_next_conduction_band_eV": 0.19, "hole_mass_mₑ": 0.3, "hole_masses_by_direction_mₑ": {"in the ab plane": 0.64, "along c": 0.14}, "hole_density_of_states_mass_mₑ": 0.38, "effective_density_of_valence_states_at_300_K_per_cm3": 5.9e+18, "valence_top_at": "Γ", "distance_to_the_next_valence_band_eV": 0.03}, "structure": {"cell": {"a": 11.712, "c": 4.684}, "sites": [["Ba", "2d", "1/3", "2/3", 0.2422], ["Mg", "6g", 0.0508, 0.4279, 0.7499], ["Mg", "6g", 0.1137, 0.2581, 0.2409], ["Sn", "1a", 0, 0, 0], ["Sn", "6g", 0.1157, 0.7039, 0.7438]], "relaxed_in": "r²SCAN", "starting_structure": "a calculated one from the Alexandria database"}, "ground_state": {"method": "r²SCAN", "program": "dft", "energy_above_hull_meV_per_atom": 0, "magnetic_order": "none"}, "notes_on_the_results": {"notes": ["Spin–orbit coupling, which is left out, takes much of HSE06's gap, so the real masses may be far from these, and even several times lighter.", "With spin–orbit coupling HSE06 leaves little or no gap, so the real crystal may be a semimetal without these band edges.", "The remaining notes are on the crystal's structure and ground state.", "In r²SCAN, a gap as narrow as this crystal's is often half the real one, or less.", "Spin–orbit coupling takes the ground state's density of states at the Fermi level from 0.00 to 0.03 per eV per atom."]}, "run_times": {"this_property": ["r²SCAN single point with band energies, 6 runs (21 atoms, 45 k-points): from 10 s (bands at 22 k-points) to 69 s (bands at 261 k-points) on 16 vCPUs (AMD EPYC), summing to 4.4 min.", "BoltzTraP2, band interpolation and Boltzmann transport (21 atoms, 6 bands, 651 irreducible k-points): 11 s on 4 vCPUs (AMD EPYC).", "Together these used 71 vCPU-minutes."]}}